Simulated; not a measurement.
{"material": "amorphous SiO₂/largely crystalline HfO₂ with an oxide layer of 75% Mo and 25% Pa", "family": "dipole layers between amorphous silica and largely crystalline hafnia", "design": {"dopant": "Pa", "codopant": "Mo", "share": 75}, "added_cations_1e14_per_cm2": {"Mo": 5.44, "Pa": 1.81}, "method": "Learned potentials made this structure. NEP89 quenched the two films, and PET-MAD relaxed them, and then, with every mass set to 25 u, melted the middle of the stack at 5000 K, held it at 3200 K for 4.5 ps, cooled it to 1400 K in 9 ps and then to 100 K, and relaxed it. r²SCAN at 500 eV (PAW, Γ point, dipole correction) then relaxed it for up to 12 steps, towards 0.12 eV/Å. Atoms tagged 0 stayed where the potentials put them, and those tagged 2 moved as one body. The undoped stacks' and crystalline oxides' values were calculated beforehand in the DFT code, with the same PAW files. A threshold shift is the vacuum step of a blank, which is the same stack with a layer of HfO₂, less this stack's.", "check_against_measurements": "This method missed its check: for six elements, differences between mean shifts were 0.32 V off, where 0.25 was allowed and predicting no change gives 0.44. That supports a large change's direction, and not its size. The other quantities are unchecked. No measured shift was compared for Mo. No measured shift was compared for Pa.", "limits": "There is no silicon channel, gate metal or fixed charge, and the layer was put at the interface by hand. The potentials have no explicit long-range electrostatics. PET-MAD's energies favour large dipoles more than r²SCAN's do, so it probably exaggerates differences between layers. The slab's free faces can set its gap. The melt's height is fixed by an assumed volume for each oxide, which the added thickness mostly repeats.", "note": "This is one small glass. Its step scatters from glass to glass by 0.6 to 1.2 V, depending on the layer, so only the mean of many is a prediction. A state's shares are as the DFT code divides it among the atoms, and another division would give other shares.", "zero_of_the_shifts": "The blank only adds HfO₂ to HfO₂, which should shift nothing, yet its vacuum step lies 0.26 ± 0.05 V from that of the stack with no layer, for an unknown cause. So the zero of these shifts is unsure by about that much, and those from the blank were mostly more negative than the measured ones. This layer's mean shift is negative from the blank and positive from the stack with no layer, so the calculation doesn't show which way it moves a threshold.", "threshold_shift_of_all_cells_V": {"mean": -0.238, "standard_error": 0.08, "cells": 124, "mean_from_the_stack_with_no_layer": 0.026}, "r2SCAN": {"vacuum_step_hafnia_less_silica_eV": -1.286, "slab_gap_eV": 2.657, "highest_filled_state_shares": {"O": 0.94, "Si": 0.0, "Hf": 0.06, "Pa": 0.0, "Mo": 0.0}, "lowest_empty_state_shares": {"O": 0.36, "Si": 0.01, "Hf": 0.01, "Pa": 0.03, "Mo": 0.59}, "threshold_shift_V": -0.354, "largest_force_left_eV_per_angstrom": 0.259, "dopants": {"Mo": {"effective_coordination_number": 3.82, "oxygen_bond_angstrom": 1.78, "share_of_its_oxygens_on_Si": 0.12, "share_of_its_oxygens_on_Hf": 0.38}, "Pa": {"effective_coordination_number": 5.92, "oxygen_bond_angstrom": 2.19, "share_of_its_oxygens_on_Si": 0.0, "share_of_its_oxygens_on_Hf": 0.45}}, "Si_O_Si_bridges": 46, "oxygens_on_one_Si": 4, "O_O_bonds": 0}, "HSE06_on_that_structure": {"vacuum_step_hafnia_less_silica_eV": -1.388, "slab_gap_eV": 3.71}, "structure_from_the_learned_potentials": {"cell_angstrom": [10.5, 10.5, 31.0], "elements": "O O Si O Si O Si O O O O Si O Si O O Si O O O O O O Si O O O O Si O O O Si Si Si O O Si O O Si O Si O O Si Si O O Si O Si Si O Si Si O O O O O O O O O O O Si O O Si Si O O Hf Hf O O O Hf Hf O O O O Hf Hf O Hf O Hf Hf O O O O O O O Hf Hf O O O O O O O O O Hf Hf O O O Hf Hf O O Hf O Hf O O O O Hf O Hf Hf O Hf Hf O O O O O Hf O Hf O O O O Pa O Mo O O O Mo O O O Pa Mo O Mo Mo O O O O O O Mo O O O O O O O O", "tags": "0000110011101101010100000011000010000101101100111010111101000110010010101112212211121221222121112122111121111221121212222122211122211222121212211111111111111111111111111111111", "positions_angstrom": [[2.664, 7.051, 7.689], [5.564, 3.476, 8.16], [6.219, 0.589, 7.19], [2.446, 10.055, 9.1], [3.961, 3.554, 12.284], [6.143, 1.395, 10.773], [6.163, 3.412, 6.66], [1.375, 8.033, 5.656], [9.564, 0.846, 12.32], [6.858, 6.646, 10.216], [0.133, 7.453, 12.3], [8.824, 4.387, 7.478], [5.357, 6.512, 12.225], [6.208, 1.62, 12.405], [7.292, 1.156, 8.302], [0.968, 5.331, 11.071], [5.41, 6.345, 6.166], [4.227, 7.191, 9.981], [6.736, 7.254, 5.857], [0.121, 9.723, 10.546], [0.376, 8.959, 7.907], [8.032, 5.595, 8.158], [9.531, 3.603, 8.718], [0.558, 3.048, 8.74], [3.46, 4.846, 8.738], [6.916, 9.828, 6.456], [4.808, 2.281, 12.855], [7.518, 2.551, 12.784], [0.179, 8.973, 6.309], [4.008, 6.889, 5.472], [3.392, 2.081, 8.76], [5.607, 4.732, 5.842], [1.002, 3.79, 11.559], [7.649, 8.38, 6.648], [3.836, 6.4, 8.616], [9.908, 4.815, 6.337], [5.872, 1.86, 6.193], [9.27, 10.026, 11.408], [5.21, 6.528, 7.765], [1.437, 7.68, 9.987], [8.949, 2.327, 12.025], [7.77, 8.082, 8.258], [5.573, 7.346, 10.875], [9.471, 6.821, 10.004], [9.162, 8.438, 6.01], [3.307, 0.58, 8.138], [8.073, 6.812, 9.196], [8.526, 2.291, 10.451], [10.102, 3.429, 12.304], [0.934, 4.253, 6.232], [2.336, 3.439, 12.395], [4.21, 3.451, 9.024], [7.494, 1.174, 9.888], [8.445, 9.005, 12.418], [1.101, 9.151, 9.356], [6.824, 9.154, 12.767], [0.987, 2.714, 5.61], [4.389, 3.646, 10.694], [1.383, 4.032, 7.761], [1.86, 5.415, 5.598], [4.829, 0.07, 7.886], [1.11, 2.883, 10.219], [8.154, 10.254, 10.256], [2.594, 0.757, 6.683], [7.766, 3.491, 6.678], [1.036, 2.136, 16.021], [0.278, 0.039, 5.803], [2.464, 6.873, 6.069], [5.938, 8.822, 11.414], [0.528, 1.597, 7.992], [0.366, 6.808, 10.843], [1.073, 1.298, 6.462], [6.145, 2.067, 17.032], [5.125, 6.837, 21.861], [6.593, 5.373, 21.379], [2.397, 8.694, 25.107], [0.926, 8.697, 23.714], [4.623, 7.13, 15.377], [8.897, 8.705, 23.506], [2.398, 1.692, 25.107], [6.06, 8.763, 21.445], [2.398, 0.034, 20.807], [4.547, 10.111, 15.062], [1.251, 10.446, 25.528], [0.986, 2.619, 19.526], [2.398, 5.19, 25.105], [10.314, 3.444, 23.991], [0.737, 5.239, 19.923], [7.651, 5.196, 25.091], [3.696, 6.943, 25.477], [5.06, 6.945, 24.001], [1.308, 1.73, 21.326], [3.694, 10.444, 25.482], [0.021, 3.527, 21.839], [4.749, 8.726, 19.994], [6.943, 9.878, 16.451], [8.897, 1.695, 23.509], [8.539, 2.168, 20.481], [0.929, 5.193, 23.708], [5.058, 10.444, 24.004], [1.837, 4.962, 21.685], [6.366, 1.092, 19.49], [0.01, 8.408, 19.885], [4.548, 9.06, 17.482], [3.643, 8.698, 23.521], [5.909, 6.252, 19.553], [7.569, 7.252, 21.72], [3.881, 1.627, 19.193], [1.533, 6.852, 14.688], [6.173, 8.696, 23.708], [5.062, 3.444, 24.001], [9.592, 3.766, 19.945], [2.532, 6.933, 21.463], [6.175, 1.693, 23.715], [8.165, 5.198, 20.105], [10.316, 6.945, 23.99], [1.486, 8.698, 21.316], [8.948, 6.948, 25.459], [6.505, 10.443, 25.526], [7.65, 8.696, 25.093], [8.901, 5.197, 23.506], [3.814, 6.822, 19.848], [1.25, 3.445, 25.528], [8.946, 10.448, 25.47], [3.647, 1.692, 23.521], [0.461, 9.581, 14.493], [2.184, 4.198, 18.626], [0.044, 10.238, 21.872], [7.652, 1.694, 25.097], [10.312, 10.448, 23.994], [3.695, 3.44, 25.477], [3.483, 10.095, 19.044], [6.888, 1.517, 21.453], [6.175, 5.196, 23.707], [6.506, 3.448, 25.522], [1.253, 6.942, 25.522], [3.368, 4.83, 20.226], [8.946, 3.446, 25.462], [0.745, 7.16, 18.447], [3.647, 5.191, 23.521], [9.049, 8.573, 21.326], [0.929, 1.696, 23.712], [6.507, 6.947, 25.521], [2.367, 8.351, 19.383], [5.322, 0.071, 21.939], [7.939, 1.004, 17.971], [6.352, 8.222, 14.026], [5.459, 9.01, 15.933], [6.81, 7.127, 17.151], [3.831, 3.706, 17.515], [2.215, 0.093, 17.604], [5.084, 2.688, 18.333], [9.673, 0.08, 18.324], [9.118, 1.441, 16.183], [10.476, 7.222, 21.987], [0.522, 10.445, 16.494], [10.13, 3.217, 16.405], [7.708, 10.071, 21.477], [5.316, 6.164, 14.034], [0.206, 7.761, 14.152], [2.517, 3.11, 21.841], [9.258, 6.505, 18.192], [2.575, 6.195, 18.247], [6.484, 0.199, 13.114], [9.012, 3.172, 18.022], [0.561, 8.385, 16.964], [7.553, 6.846, 18.649], [9.311, 7.2, 14.923], [5.983, 3.762, 19.295], [6.704, 5.441, 14.602], [6.143, 3.434, 21.886], [0.668, 4.503, 17.293], [9.524, 4.031, 15.079], [7.698, 8.45, 19.439], [4.267, 4.703, 13.452]]}, "structure_after_r2SCAN": {"cell_angstrom": [10.5, 10.5, 31.0], "elements": "O O Si O Si O Si O O O O Si O Si O O Si O O O O O O Si O O O O Si O O O Si Si Si O O Si O O Si O Si O O Si Si O O Si O Si Si O Si Si O O O O O O O O O O O Si O O Si Si O O Hf Hf O O O Hf Hf O O O O Hf Hf O Hf O Hf Hf O O O O O O O Hf Hf O O O O O O O O O Hf Hf O O O Hf Hf O O Hf O Hf O O O O Hf O Hf Hf O Hf Hf O O O O O Hf O Hf O O O O Pa O Mo O O O Mo O O O Pa Mo O Mo Mo O O O O O O Mo O O O O O O O O", "tags": "0000110011101101010100000011000010000101101100111010111101000110010010101112212211121221222121112122111121111221121212222122211122211222121212211111111111111111111111111111111", "positions_angstrom": [[2.664, 7.051, 7.689], [5.564, 3.476, 8.16], [6.219, 0.589, 7.19], [2.446, 10.055, 9.1], [3.945, 3.362, 12.24], [6.164, 1.244, 10.77], [6.163, 3.412, 6.66], [1.375, 8.033, 5.656], [9.546, 0.801, 12.316], [6.856, 6.614, 10.215], [0.208, 7.274, 12.302], [8.824, 4.387, 7.478], [5.186, 6.434, 12.117], [6.206, 1.473, 12.395], [7.292, 1.156, 8.302], [0.989, 5.238, 10.955], [5.41, 6.345, 6.166], [4.217, 7.252, 9.935], [6.736, 7.254, 5.857], [0.173, 9.682, 10.576], [0.376, 8.959, 7.907], [8.032, 5.595, 8.158], [9.531, 3.603, 8.718], [0.558, 3.048, 8.74], [3.46, 4.846, 8.738], [6.916, 9.828, 6.456], [4.746, 2.053, 12.784], [7.474, 2.462, 12.766], [0.179, 8.973, 6.309], [4.008, 6.889, 5.472], [3.392, 2.081, 8.76], [5.607, 4.732, 5.842], [0.994, 3.723, 11.527], [7.649, 8.38, 6.648], [3.836, 6.4, 8.616], [9.908, 4.815, 6.337], [5.872, 1.86, 6.193], [9.303, 9.969, 11.405], [5.21, 6.528, 7.765], [1.442, 7.638, 9.956], [8.926, 2.285, 12.026], [7.77, 8.082, 8.258], [5.559, 7.322, 10.833], [9.473, 6.806, 10.001], [9.162, 8.438, 6.01], [3.307, 0.58, 8.138], [8.075, 6.807, 9.193], [8.514, 2.25, 10.449], [10.081, 3.4, 12.259], [0.934, 4.253, 6.232], [2.322, 3.34, 12.367], [4.21, 3.451, 9.024], [7.52, 1.106, 9.881], [8.479, 8.917, 12.379], [1.117, 9.126, 9.353], [6.873, 9.042, 12.753], [0.987, 2.714, 5.61], [4.407, 3.58, 10.684], [1.383, 4.032, 7.761], [1.86, 5.415, 5.598], [4.829, 0.07, 7.886], [1.104, 2.799, 10.206], [8.224, 10.2, 10.218], [2.594, 0.757, 6.683], [7.766, 3.491, 6.678], [1.016, 1.34, 16.078], [0.278, 0.039, 5.803], [2.464, 6.873, 6.069], [5.96, 8.762, 11.414], [0.528, 1.597, 7.992], [0.39, 6.731, 10.8], [1.073, 1.298, 6.462], [6.124, 1.398, 17.007], [4.893, 5.904, 21.632], [6.337, 4.433, 21.107], [2.132, 7.761, 24.894], [0.662, 7.764, 23.5], [4.633, 6.839, 15.248], [8.633, 7.772, 23.293], [2.134, 0.76, 24.893], [5.851, 7.83, 21.275], [2.196, -0.857, 20.692], [4.662, 9.863, 15.062], [0.987, 9.513, 25.314], [0.778, 1.727, 19.335], [2.134, 4.258, 24.891], [10.05, 2.511, 23.778], [0.543, 4.318, 19.751], [7.387, 4.263, 24.878], [3.432, 6.01, 25.264], [4.796, 6.012, 23.788], [1.093, 0.834, 21.145], [3.43, 9.511, 25.269], [-0.248, 2.564, 21.644], [4.589, 7.813, 19.785], [7.001, 9.248, 16.494], [8.633, 0.762, 23.296], [8.273, 1.236, 20.154], [0.665, 4.26, 23.495], [4.794, 9.512, 23.79], [1.624, 4.095, 21.502], [6.032, 0.266, 19.329], [-0.168, 7.448, 19.643], [4.52, 8.568, 17.348], [3.379, 7.766, 23.308], [5.728, 5.414, 19.284], [7.338, 6.344, 21.48], [3.574, 0.886, 19.031], [1.557, 6.019, 14.465], [5.909, 7.763, 23.494], [4.798, 2.511, 23.787], [9.402, 2.921, 19.784], [2.319, 6.044, 21.275], [5.911, 0.76, 23.501], [7.966, 4.288, 19.956], [10.052, 6.012, 23.776], [1.268, 7.782, 21.088], [8.684, 6.015, 25.246], [6.241, 9.51, 25.312], [7.386, 7.763, 24.879], [8.637, 4.264, 23.293], [3.609, 5.946, 19.658], [0.986, 2.512, 25.314], [8.682, 9.515, 25.256], [3.383, 0.759, 23.307], [0.543, 8.965, 14.496], [2.039, 3.262, 18.457], [-0.2, 9.291, 21.652], [7.388, 0.761, 24.884], [10.048, 9.515, 23.781], [3.431, 2.507, 25.263], [3.372, 9.302, 18.995], [6.648, 0.59, 21.291], [5.911, 4.263, 23.493], [6.242, 2.515, 25.309], [0.989, 6.009, 25.309], [3.164, 3.936, 20.056], [8.681, 2.513, 25.249], [0.568, 6.238, 18.173], [3.383, 4.258, 23.307], [8.837, 7.646, 21.072], [0.665, 0.763, 23.499], [6.243, 6.014, 25.307], [2.221, 7.49, 19.193], [5.087, -0.84, 21.717], [7.827, 0.279, 17.96], [6.406, 8.022, 13.945], [5.446, 8.602, 15.829], [6.707, 6.381, 16.918], [3.731, 2.888, 17.362], [2.06, -0.829, 17.575], [4.924, 1.868, 18.258], [9.509, -0.806, 18.23], [9.113, 0.595, 16.154], [10.242, 6.298, 21.771], [0.374, 9.653, 16.477], [10.064, 2.394, 16.301], [7.481, 9.158, 21.25], [5.374, 5.94, 13.864], [0.288, 7.11, 14.176], [2.273, 2.23, 21.657], [9.086, 5.571, 17.994], [2.408, 5.286, 18.078], [6.53, 0.076, 13.142], [8.851, 2.387, 17.852], [0.428, 7.459, 16.66], [7.379, 5.987, 18.414], [9.317, 6.446, 14.662], [5.706, 2.977, 19.301], [6.837, 5.259, 14.266], [5.958, 2.499, 21.738], [0.512, 3.764, 17.148], [9.462, 3.069, 14.893], [7.585, 7.565, 19.213], [4.343, 4.477, 13.399]]}, "run_times": ["melt and quench of 2 cells with the learned potential PET-MAD, 64 runs (175 atoms): 2,319 to 5,600 s each on 4 vCPUs (AMD EPYC, Intel Xeon).", "r²SCAN relaxation, 127 runs (175 atoms): 278 to 2,631 s each on 16 vCPUs (AMD EPYC, Intel Xeon).", "HSE06 single point, 4 runs (175 atoms): 526 to 1,227 s each on 16 vCPUs (AMD EPYC, Intel Xeon)."]}